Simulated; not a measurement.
{"formula": "AgVO3", "space_group": "Cm", "property": "Seebeck coefficient against doping and temperature", "of": {"carriers": "holes"}, "method": {"name": "Boltzmann equation at a constant relaxation time, on HSE06's bands with spin–orbit coupling, as our own script fitted them to its levels and r²SCAN's", "program": "The DFT code and BoltzTraP2 26.3.1", "known_error": "In our only tests with gaps over 1 eV in r²SCAN, on three oxides and TiCoSb, whose gaps reach 2.2 eV, it fell short of all 14 measured coefficients, typically by a third. Our checks add no k-points between the lines that a note describes, so a value can occasionally be off by several times what they show, above all where many bands cross near an edge, as in a supercell."}, "notes": ["Each mass is that of one parabolic band with as many holes and the same conductivity or Seebeck coefficient.", "The values without an axis are for grains of all orientations side by side. In so low a symmetry the axes are the conductivity's principal ones, which are found anew at each doping and temperature.", "While one sign of carrier conducts, the coefficient depends on how the relaxation time changes with energy, and not on its length. The second set of values has scattering in proportion to the density of states, which in doped crystals missed measurements by more, nearly always falling short, and sometimes had the wrong sign.", "Doping only moves the Fermi level in the static crystal's bands, which is crude at 10²¹ per cm³. Phonon drag and polarons are left out, and whether the crystal can be so doped or so heated isn't calculated.", "The remaining notes are on the crystal's structure and ground state.", "r²SCAN puts Cu's and Ag's filled d levels too high, so such a compound's gap is typically 0.8 to 1.5 eV too narrow, and can close."], "caution": "Some of these results are doubtful; see the notes after them.", "values": {"net_doping_per_cm3": [1e+18, 1e+19, 1e+20, 1e+21], "seebeck_coefficient_microvolt_per_K": {"300 K": [761, 562, 363, 159], "600 K": [794, 596, 397, 194], "900 K": [823, 624, 426, 226]}, "seebeck_coefficient_with_scattering_by_density_of_states_microvolt_per_K": {"300 K": [780, 582, 383, 180], "600 K": [804, 605, 406, 201], "900 K": [822, 623, 424, 222]}, "seebeck_coefficient_by_axis_microvolt_per_K": {"best conducting": {"300 K": [752, 553, 354, 146], "600 K": [786, 587, 388, 204], "900 K": [827, 628, 430, 229]}, "second": {"300 K": [775, 576, 378, 176], "600 K": [805, 606, 408, 187], "900 K": [819, 620, 422, 224]}, "third": {"300 K": [755, 557, 358, 155], "600 K": [789, 591, 392, 190], "900 K": [822, 624, 426, 227]}}, "conductivity_over_relaxation_time_1e18_per_ohm_m_s": {"300 K": [0.0041, 0.041, 0.41, 4.0], "600 K": [0.0035, 0.035, 0.35, 3.4], "900 K": [0.0031, 0.031, 0.3, 2.9]}, "conductivity_over_relaxation_time_by_axis_1e18_per_ohm_m_s": {"best conducting": {"300 K": [0.0058, 0.058, 0.58, 5.5], "600 K": [0.0046, 0.046, 0.46, 4.3], "900 K": [0.0039, 0.039, 0.39, 3.8]}, "second": {"300 K": [0.0046, 0.045, 0.46, 4.6], "600 K": [0.0044, 0.044, 0.44, 4.3], "900 K": [0.0039, 0.039, 0.39, 3.7]}, "third": {"300 K": [0.0019, 0.019, 0.19, 1.8], "600 K": [0.0016, 0.016, 0.16, 1.5], "900 K": [0.0014, 0.014, 0.14, 1.3]}}, "fermi_level_below_the_valence_band_top_eV": {"300 K": [-0.18, -0.12, -0.06, 0.01], "600 K": [-0.39, -0.27, -0.15, -0.02], "900 K": [-0.62, -0.44, -0.26, -0.07]}, "conductivity_mass_in_electron_masses": {"300 K": [6.9, 6.9, 6.9, 7.1], "600 K": [8.0, 8.0, 8.0, 8.4], "900 K": [9.2, 9.2, 9.3, 9.7]}, "seebeck_mass_in_electron_masses": {"300 K": [7.9, 7.9, 7.8, 6.7], "600 K": [5.1, 5.1, 5.1, 4.6], "900 K": [4.3, 4.3, 4.2, 4.0]}, "highest_power_factor_over_relaxation_time_1e10_W_per_m_K2_s": {"300 K": 10, "600 K": 13, "900 K": 15}, "doping_at_that_power_factor_per_cm3": {"300 K": 7e+20, "600 K": 1e+21, "900 K": 1e+21}, "seebeck_coefficient_at_that_power_factor_microvolt_per_K": {"300 K": 187, "600 K": 194, "900 K": 226}, "gap_of_these_bands_eV": 2.83}, "structure": {"cell": {"a": 18.106, "b": 3.553, "c": 8.012, "beta": 104.64}, "sites": [["Ag", "2a", 0, 0, 0], ["Ag", "2a", 0.0988, 0, 0.7311], ["Ag", "2a", 0.2973, 0, 0.9079], ["Ag", "2a", 0.5508, 0, 0.3697], ["V", "2a", 0.2294, 0, 0.4303], ["V", "2a", 0.4205, 0, 0.6383], ["V", "2a", 0.6772, 0, 0.0944], ["V", "2a", 0.8719, 0, 0.3021], ["O", "2a", 0.1428, 0, 0.4645], ["O", "2a", 0.2005, 0, 0.1529], ["O", "2a", 0.2894, 0, 0.6247], ["O", "2a", 0.3601, 0, 0.3651], ["O", "2a", 0.4279, 0, 0.8517], ["O", "2a", 0.5129, 0, 0.6302], ["O", "2a", 0.5852, 0, 0.104], ["O", "2a", 0.6712, 0, 0.8814], ["O", "2a", 0.7389, 0, 0.3607], ["O", "2a", 0.8126, 0, 0.1024], ["O", "2a", 0.8989, 0, 0.575], ["O", "2a", 0.9587, 0, 0.27]], "relaxed_in": "r²SCAN", "starting_structure": "a calculated one from the Materials Project"}, "ground_state": {"method": "r²SCAN", "program": "dft", "energy_above_hull_meV_per_atom": 0, "magnetic_order": "none"}, "notes_on_the_results": {"notes": ["The holes are so heavy that they may hop rather than move in bands, which the calculation assumes.", "The bands are r²SCAN's, corrected by a fit to HSE06's own levels at 36 k-points. Near the edges the fit misses a point that is left out of it by about 4 meV, on average.", "The bands have a gap of 2.83 eV, against a gap of 1.72 eV in r²SCAN with spin–orbit coupling.", "Within 0.3 eV of their top, the valence bands have maxima at a point near k = (0.36, 0.32, 0.17) (2 valleys, in one spin–orbit branch), at the zone-boundary point k = (0.5, 0.5, 0) (one valley, in one spin–orbit branch), at a point near k = (0.58, 0.29, −0.42) (2 valleys, in one spin–orbit branch, 0.18 eV lower), at the zone-boundary point k = (0.5, 0.5, −0.5) (one valley, in one spin–orbit branch, 0.20 eV lower) and further off at other points. Here k is in the reciprocal axes of the conventional cell. Valleys with a barrier of under 15 meV between them count as one. Where the coupling parts the spins, a valley that is named for a point may lie beside it. Where two bands cross, the interpolation can make the crossing look like a valley.", "The sums count the calculated bands' states within 1.2 eV of the band edges, with BoltzTraP2's limit on the Fermi function's argument (fd._FD_XMAX) set to 60. For the second set, our script finds the mean squared velocity at each energy in bins of 0.005 meV, on up to eight randomly shifted k-meshes.", "BoltzTraP2 interpolated the bands from 691 k-points that symmetry leaves distinct, and misses further points near the edges by about 1 meV. The crystal's lattice planes lie up to 8.8 Å apart, so each k-point near a band edge was put on a line of 16 across the zone, at right angles to those planes. As a check, the sums were repeated with lines of half as many, and with a Fourier series that is smoother from one line to the next, each time with other random shifts. That changes the given tables of Seebeck coefficients and conductivities by 1% or less, with a coefficient's size taken as at least 86 μV/K and at most 500.", "The highest power factor is sought among the dopings of 10¹⁷ to 10²¹ per cm³ that give the coefficient the carriers' own sign, and leave the Fermi level within 0.5 eV of the gap. At 600 and 900 K it is still rising at one of those limits."]}, "run_times": {"this_property": ["r²SCAN+SOC single point with band energies, 12 runs (20 atoms, 60 k-points): from 29 s (bands at 6 k-points) to 3.8 min (bands at 73 k-points) on 16 vCPUs, summing to 25 min.", "Gaussian-process model of a hybrid's correction to the bands, 3 runs: 1 to 3 s each on 4 vCPUs (AMD EPYC), summing to 5 s.", "HSE06+SOC single point with band energies, 3 runs (20 atoms, 15 k-points, light settings): from 2.3 min (bands at 9 k-points) to 3.1 min (bands at 12 k-points) on 32 vCPUs (AMD EPYC), summing to 8.1 min.", "BoltzTraP2, band interpolation and Boltzmann transport, 3 runs (20 atoms, 40 bands): from 34 s (351 irreducible k-points) to 42 s (691 irreducible k-points) on 4 vCPUs (AMD EPYC), summing to 1.9 min.", "BoltzTraP2, band interpolation and search for valleys (20 atoms, 40 bands, 183 irreducible k-points): 5 s on 4 vCPUs (AMD EPYC).", "Together these used 11 vCPU-hours."]}}